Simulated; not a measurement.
{"series": "Ions by the loss of Me from SnMe2(OH)ₙ, in the gas", "what_changes": "the number of OH ligands, n", "about": "These values are gathered from the members' own records, and the series may have further members that aren't given here. A pair of members is compared in the methods that have both. The methods disagree on it if two put it in opposite orders, each by more than any stated margin, and it's otherwise too close to tell if one is within that margin. Signs are counted likewise. A percentage is null where the mean size is within the margin. Agreement between methods doesn't show that they're right.", "quantities": [{"quantity": "the threshold at 0 K of dissociative attachment, with the electron on what is lost, in eV", "methods_and_checks": ["A threshold is the least energy that an electron has to bring for the parts at rest, with no barrier or resonance calculated, and a negative one means that the step gives out energy. Single points in PySCF, in a triple-zeta basis with diffuse functions (quadruple zeta for CCSD(T)), on ωB97X-D3(BJ) structures, with a shared spin–orbit shift and, unless the value is vertical, zero-point energy. A member may never have been made. Each ion has the lowest form that any start reached. Other isomers weren't searched for, and may lie lower. Thresholds of attachment aren't checked against measurements."], "members": [{"member": "e⁻ + SnMe2 → SnMe + CH3⁻", "ωB97M-V": 2.31, "PBE0-D3(BJ)": 2.37, "r²SCAN-D4": 2.29, "B2GP-PLYP-D3(BJ)": 2.36, "CCSD(T)": 2.31}, {"member": "e⁻ + SnMe2(OH) → SnMe(OH) + CH3⁻", "ωB97M-V": 1.21, "PBE0-D3(BJ)": 1.37, "r²SCAN-D4": 1.33, "B2GP-PLYP-D3(BJ)": 1.21, "CCSD(T)": 1.16}, {"member": "e⁻ + SnMe2(OH)2 → SnMe(OH)2 + CH3⁻", "ωB97M-V": 2.85, "PBE0-D3(BJ)": 2.87, "r²SCAN-D4": 2.7, "B2GP-PLYP-D3(BJ)": 2.88, "CCSD(T)": 2.9}], "agreement": {"margin": 0.05, "all methods": {"on_each_member's_sign": {"agree": 3, "disagree": 0}, "on_each_pair's_order": {"agree": 3, "disagree": 0}}, "PBE0-D3(BJ) against ωB97M-V": {"on_each_member's_sign": {"agree": 3, "disagree": 0}, "on_each_pair's_order": {"agree": 3, "disagree": 0}, "mean_difference": 0.08, "mean_absolute_difference_as_percent_of_the_mean_size": 3.8, "mean_absolute_difference_in_changes_between_members_as_percent_of_their_mean_size": 8.5}, "r²SCAN-D4 against ωB97M-V": {"on_each_member's_sign": {"agree": 3, "disagree": 0}, "on_each_pair's_order": {"agree": 3, "disagree": 0}, "mean_difference": -0.0167, "mean_absolute_difference_as_percent_of_the_mean_size": 4.6, "mean_absolute_difference_in_changes_between_members_as_percent_of_their_mean_size": 16.5}, "B2GP-PLYP-D3(BJ) against ωB97M-V": {"on_each_member's_sign": {"agree": 3, "disagree": 0}, "on_each_pair's_order": {"agree": 3, "disagree": 0}, "mean_difference": 0.0267, "mean_absolute_difference_as_percent_of_the_mean_size": 1.3, "mean_absolute_difference_in_changes_between_members_as_percent_of_their_mean_size": 3.0}, "CCSD(T) against ωB97M-V": {"on_each_member's_sign": {"agree": 3, "disagree": 0}, "on_each_pair's_order": {"agree": 3, "disagree": 0}, "mean_difference": 0.0, "mean_absolute_difference_as_percent_of_the_mean_size": 1.6, "mean_absolute_difference_in_changes_between_members_as_percent_of_their_mean_size": 6.1}}}, {"quantity": "the threshold at 0 K of dissociative ionisation, in eV", "methods_and_checks": ["A threshold is the least energy that an electron has to bring for the parts at rest, with no barrier or resonance calculated, and a negative one means that the step gives out energy. Single points in PySCF, in a triple-zeta basis with diffuse functions (quadruple zeta for CCSD(T)), on ωB97X-D3(BJ) structures, with a shared spin–orbit shift and, unless the value is vertical, zero-point energy. A member may never have been made. Each ion has the lowest form that any start reached. Other isomers weren't searched for, and may lie lower. The check that follows covers only the members that are marked as within it. On 16 measured thresholds of dissociative ionisation (of halomethanes, three hydrides and three carbonyls), ωB97M-V is off by a mean of 0.25 eV (2.1%), which passes the limit of 3% that was set beforehand, as do its trends."], "members": [{"member": "e⁻ + SnMe2 → SnMe⁺ + CH3 + 2 e⁻", "ωB97M-V": 9.09, "PBE0-D3(BJ)": 9.08, "r²SCAN-D4": 9.03, "B2GP-PLYP-D3(BJ)": 9.04, "CCSD(T)": 9.14}, {"member": "e⁻ + SnMe2(OH) → SnMe(OH)⁺ + CH3 + 2 e⁻", "ωB97M-V": 9.5, "PBE0-D3(BJ)": 9.41, "r²SCAN-D4": 9.27, "B2GP-PLYP-D3(BJ)": 9.37, "CCSD(T)": 9.53}, {"member": "e⁻ + SnMe2(OH)2 → SnMe(OH)2⁺ + CH3 + 2 e⁻", "ωB97M-V": 10.12, "PBE0-D3(BJ)": 10.01, "r²SCAN-D4": 9.87, "B2GP-PLYP-D3(BJ)": 10.03, "CCSD(T)": 10.16}], "agreement": {"margin": 0.05, "all methods": {"on_each_member's_sign": {"agree": 3, "disagree": 0}, "on_each_pair's_order": {"agree": 3, "disagree": 0}}, "PBE0-D3(BJ) against ωB97M-V": {"on_each_member's_sign": {"agree": 3, "disagree": 0}, "on_each_pair's_order": {"agree": 3, "disagree": 0}, "mean_difference": -0.07, "mean_absolute_difference_as_percent_of_the_mean_size": 0.7, "mean_absolute_difference_in_changes_between_members_as_percent_of_their_mean_size": 9.7}, "r²SCAN-D4 against ωB97M-V": {"on_each_member's_sign": {"agree": 3, "disagree": 0}, "on_each_pair's_order": {"agree": 3, "disagree": 0}, "mean_difference": -0.18, "mean_absolute_difference_as_percent_of_the_mean_size": 1.9, "mean_absolute_difference_in_changes_between_members_as_percent_of_their_mean_size": 18.4}, "B2GP-PLYP-D3(BJ) against ωB97M-V": {"on_each_member's_sign": {"agree": 3, "disagree": 0}, "on_each_pair's_order": {"agree": 3, "disagree": 0}, "mean_difference": -0.09, "mean_absolute_difference_as_percent_of_the_mean_size": 0.9, "mean_absolute_difference_in_changes_between_members_as_percent_of_their_mean_size": 7.8}, "CCSD(T) against ωB97M-V": {"on_each_member's_sign": {"agree": 3, "disagree": 0}, "on_each_pair's_order": {"agree": 3, "disagree": 0}, "mean_difference": 0.04, "mean_absolute_difference_as_percent_of_the_mean_size": 0.4, "mean_absolute_difference_in_changes_between_members_as_percent_of_their_mean_size": 1.9}}}, {"quantity": "the threshold at 0 K of dissociative attachment, with the electron on what remains, in eV", "methods_and_checks": ["A threshold is the least energy that an electron has to bring for the parts at rest, with no barrier or resonance calculated, and a negative one means that the step gives out energy. Single points in PySCF, in a triple-zeta basis with diffuse functions (quadruple zeta for CCSD(T)), on ωB97X-D3(BJ) structures, with a shared spin–orbit shift and, unless the value is vertical, zero-point energy. A member may never have been made. Each ion has the lowest form that any start reached. Other isomers weren't searched for, and may lie lower. Thresholds of attachment aren't checked against measurements."], "members": [{"member": "e⁻ + SnMe2 → SnMe⁻ + CH3", "ωB97M-V": 1.54, "PBE0-D3(BJ)": 1.36, "r²SCAN-D4": 1.12, "B2GP-PLYP-D3(BJ)": 1.47, "CCSD(T)": 1.44}, {"member": "e⁻ + SnMe2(OH) → SnMe(OH)⁻ + CH3", "ωB97M-V": 0.68, "PBE0-D3(BJ)": 0.64, "r²SCAN-D4": 0.49, "B2GP-PLYP-D3(BJ)": 0.6, "CCSD(T)": 0.6}, {"member": "e⁻ + SnMe2(OH)2 → SnMe(OH)2⁻ + CH3", "ωB97M-V": 0.62, "PBE0-D3(BJ)": 0.63, "r²SCAN-D4": 0.42, "B2GP-PLYP-D3(BJ)": 0.55, "CCSD(T)": 0.61}], "agreement": {"margin": 0.05, "all methods": {"on_each_member's_sign": {"agree": 3, "disagree": 0}, "on_each_pair's_order": {"agree": 2, "disagree": 0, "too_close_to_tell": 1}}, "PBE0-D3(BJ) against ωB97M-V": {"on_each_member's_sign": {"agree": 3, "disagree": 0}, "on_each_pair's_order": {"agree": 2, "disagree": 0, "too_close_to_tell": 1}, "mean_difference": -0.07, "mean_absolute_difference_as_percent_of_the_mean_size": 8.1, "mean_absolute_difference_in_changes_between_members_as_percent_of_their_mean_size": 20.7}, "r²SCAN-D4 against ωB97M-V": {"on_each_member's_sign": {"agree": 3, "disagree": 0}, "on_each_pair's_order": {"agree": 3, "disagree": 0}, "mean_difference": -0.27, "mean_absolute_difference_as_percent_of_the_mean_size": 28.5, "mean_absolute_difference_in_changes_between_members_as_percent_of_their_mean_size": 25.0}, "B2GP-PLYP-D3(BJ) against ωB97M-V": {"on_each_member's_sign": {"agree": 3, "disagree": 0}, "on_each_pair's_order": {"agree": 2, "disagree": 0, "too_close_to_tell": 1}, "mean_difference": -0.0733, "mean_absolute_difference_as_percent_of_the_mean_size": 7.7, "mean_absolute_difference_in_changes_between_members_as_percent_of_their_mean_size": 1.1}, "CCSD(T) against ωB97M-V": {"on_each_member's_sign": {"agree": 3, "disagree": 0}, "on_each_pair's_order": {"agree": 2, "disagree": 0, "too_close_to_tell": 1}, "mean_difference": -0.0633, "mean_absolute_difference_as_percent_of_the_mean_size": 6.7, "mean_absolute_difference_in_changes_between_members_as_percent_of_their_mean_size": 9.8}}}]}